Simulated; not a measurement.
{"formula": "CsCa2Cr2H11", "space_group": "I4/mmm", "property": "magnetic ordering temperature, exchange couplings and magnons", "method": {"name": "r²SCAN linear response, with a classical Monte Carlo", "program": "The DFT code and UppASD 6.0.2"}, "notes": ["The spins are turned slightly, with all the electrons free to relax, and the energy is mapped on E = −Σ J e·e over pairs of unit vectors, so a positive J favours parallel spins.", "The magnons are from linear spin-wave theory without anisotropy.", "The Curie–Weiss temperature is much rougher than an ordering temperature, and can have the wrong sign where couplings compete.", "A coupling's neighbours are the number of such pairs that an atom of its first site has, on average.", "With the same couplings, quantum spins S would have mean-field and Curie–Weiss temperatures (S + 1)/S times as large as these classical ones.", "The remaining notes are on the crystal's structure and ground state.", "r²SCAN can choose the wrong magnetic order, or give one to a crystal that really has none."], "caution": "The crystal's structure or ground state is in some doubt; see the notes after the results.", "structure": {"cell": {"a": 5.361, "c": 14.034}, "sites": [["Cs", "2a", 0, 0, 0], ["Ca", "4d", 0, 0.5, 0.25], ["Cr", "4e", 0, 0, 0.3724], ["H", "2b", 0, 0, 0.5], ["H", "4e", 0, 0, 0.2522], ["H", "16m", 0.2231, 0.2231, 0.3551]], "relaxed_in": "r²SCAN", "starting_structure": "a calculated one, made by putting other elements into a structure from the Materials Project or the Crystallography Open Database and relaxing it with the learned potential PET-OMat"}, "values": {"neel_temperature_K": 17, "mean_field_temperature_K": 146, "curie_weiss_temperature_K": -173, "model_keeps_the_order": true, "magnon_bandwidth_meV": 20, "fastest_magnon_speed_km_per_s": 11, "slowest_magnon_speed_km_per_s": 2.2, "mean_spins_with_what_they_induce_μB": {"Cr": 3.0}, "chief_couplings": [{"pair": "Cr–Cr", "distance_Å": 3.58, "neighbours": 1, "spins": "opposed", "J_meV": -33.6}, {"pair": "Cr–Cr", "distance_Å": 5.12, "neighbours": 4, "spins": "opposed", "J_meV": -1.8}, {"pair": "Cr–Cr", "distance_Å": 5.36, "neighbours": 4, "spins": "parallel", "J_meV": -0.7}]}, "ground_state": {"method": "r²SCAN", "program": "dft", "energy_above_hull_meV_per_atom": 0, "magnetic_order": "antiferromagnetic"}, "notes_on_the_results": {"notes": ["In this calculation it is an insulator.", "All of one atom's couplings add up to: Cr +37.6 meV. In such a sum each counts as positive where it favours this order. The model fades them out between 7 and 14 Å, and each sum is of the faded ones, though the chief couplings are given whole. In the model, parallel spins lie 41 meV per spin above this order, with the structure held.", "In the model this order is stable against every small turn, so no spiral, canting or other order lies lower.", "The response is on a k-mesh of 147 points, with a smearing of 0.05 eV.", "For Cr, Mn, Fe and Ni, r²SCAN's couplings are usually too strong (judging by Alaei et al., arXiv:2504.15764). Classical spins order too low, which partly hides that in the temperature.", "The remaining notes are on the crystal's structure and ground state.", "Without a U, the gap in r²SCAN of a compound with moments on an open d shell can be several times too narrow."]}, "run_times": {"this_property": ["r²SCAN single point (16 atoms, 75 k-points, spin-polarised, light settings): 9 s on 4 vCPUs (Intel Xeon).", "r²SCAN single point with exchange couplings (16 atoms, 147 k-points, spin-polarised): 66 s on 16 vCPUs (Intel Xeon).", "UppASD, classical Heisenberg Monte Carlo temperature scan with the model's ground state and spin waves (2 spins and 110 couplings per cell, supercells of some thousands of spins): 2.8 min on 2 vCPUs (AMD EPYC).", "Together these used 24 vCPU-minutes."]}}